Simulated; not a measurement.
{"formula": "SnGe3Te4", "space_group": "Pmn2_1", "property": "Bader charges", "method": {"name": "r²SCAN+rVV10, with Bader's analysis of the density", "program": "our DFT code", "known_error": "In our tests on over 100 crystals, our DFT code's and VASP's mean charges of an element differed by 0.01 e in the median, and by about 0.3 e at most, in perchlorates, where our DFT code's match a calculation with all the electrons."}, "notes": ["Sites are numbered by element in the order of the structure's list, and are given only where an element's atoms differ by 0.05 e or more.", "A Bader charge is not an oxidation state: in a salt it's usually smaller, and in an alloy it also counts how the atoms share the space.", "Our own script averages the atoms' charges, and gives any maximum of the density on a bond between two like atoms of a non-metal or metalloid to those atoms.", "The values leave out spin–orbit coupling.", "The remaining notes are on the crystal's structure and ground state.", "Without spin–orbit coupling, a narrow gap in r²SCAN+rVV10 of a compound of Sb, Te, Hg or Tl can be too wide as well as too narrow."], "values": {"mean_charges_e": {"Sn": 0.68, "Ge": 0.41, "Te": -0.48}, "charges_of_unlike_sites_e": {"Te1": -0.5, "Te2": -0.5, "Te3": -0.45}, "mean_basin_volumes_Å3": {"Sn": 24.3, "Ge": 21.6, "Te": 34.8}}, "structure": {"cell": {"a": 12.126, "b": 6.128, "c": 6.145}, "sites": [["Sn", "2a", 0, 0.2387, 0], ["Ge", "2a", 0, 0.7777, 0.4872], ["Ge", "4b", 0.2495, 0.2838, 0.4846], ["Te", "2a", 0, 0.2435, 0.5167], ["Te", "2a", 0, 0.7458, 0.033], ["Te", "4b", 0.2435, 0.7411, 0.5326]], "relaxed_in": "r²SCAN+rVV10", "starting_structure": "a calculated one from the Alexandria database"}, "ground_state": {"method": "r²SCAN+rVV10", "program": "our DFT code", "energy_above_hull_meV_per_atom": 41, "magnetic_order": "none"}, "run_times": {"this_property": ["Our DFT code, r²SCAN+rVV10 single point with Bader charges (16 atoms, 100 k-points): 20 s on 16 vCPUs (AMD EPYC)."]}}